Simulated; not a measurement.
{"formula": "Fe2CoAuN", "space_group": "P4/mmm", "property": "electric field gradients and quadrupole couplings", "method": {"name": "r²SCAN", "program": "dft", "known_error": "These runs use the DFT code's usual PAW data, as the ground state did."}, "notes": ["The gradients are for atoms at rest. Vzz is the tensor's principal value of largest size. A coupling is the size of eQVzz/h, for the isotope's tabulated quadrupole moment Q (Stone, IAEA, INDC(NDS)-0833, 2021).", "Spin–orbit coupling is left out, which can move the gradients at and beside Au. In our tests it moved some heavy elements' by next to nothing, and Bi's in Bi₂Se₃ by over half.", "The gradients are those of the magnetic state, whose order, uneven filling of the orbitals or slight distortion can give a site a gradient or an asymmetry that the structure's symmetry forbids. Where it makes a site's atoms differ, the largest is given. An NQR line leaves out the hyperfine field of that order, which would split it.", "The remaining notes are on the crystal's structure and ground state.", "r²SCAN can give a metal moments that are too large, or that the real one lacks, and can choose the wrong order."], "caution": "Some of these results are doubtful; see the notes after them.", "structure": {"cell": {"a": 3.866, "c": 3.871}, "sites": [["Fe", "2e", 0, 0.5, 0.5], ["Co", "1a", 0, 0, 0], ["Au", "1c", 0.5, 0.5, 0], ["N", "1b", 0, 0, 0.5]], "relaxed_in": "r²SCAN", "starting_structure": "a calculated one from the Alexandria database"}, "values": {"sites": {"Fe": {"Vzz_1e21_V_per_m2": 5.2, "asymmetry": 0.81}, "Co": {"Vzz_1e21_V_per_m2": -1.45, "asymmetry": 0.0, "isotope": "59Co", "quadrupole_coupling_size_MHz": 14.7, "highest_NQR_line_MHz": 3.16}, "Au": {"Vzz_1e21_V_per_m2": -3.48, "asymmetry": 0.0, "Vzz_axis": "along c", "isotope": "197Au", "quadrupole_coupling_size_MHz": 46.1, "highest_NQR_line_MHz": 23.0}, "N": {"Vzz_1e21_V_per_m2": 0.27, "asymmetry": 0.0, "isotope": "14N", "quadrupole_coupling_size_MHz": 0.134, "highest_NQR_line_MHz": 0.101}}}, "ground_state": {"method": "r²SCAN", "program": "dft", "energy_above_hull_meV_per_atom": 89, "magnetic_order": "ferromagnetic"}, "notes_on_the_results": {"notes": ["By Löwdin's projections in the DFT code, Au's d orbitals hold 9.68 electrons, and dxy + dx²−y² − (dxz + dyz)/2 − dz² is −0.01, with z along the axis of Vzz. These counts move charge from anions to cations, so they compare only between sites with like neighbours, and to about 0.03 electron. A positive imbalance makes Vzz more positive, but uneven p orbitals, which aren't counted, often outweigh it.", "The gradient at Au is less sure than the known error says. Those of linear gold(I) were 11 to 38% too small, and those of square-planar gold(III) up to 1.9 mm/s off, most of all where the measured one is near zero.", "At Fe, Co and N, a coarser mesh of k-points may change the gradient by up to a quarter, or by 0.04 × 10²¹ V/m² where it is small.", "Where the asymmetry is near 1, Vzz's sign and axis say little.", "The remaining notes are on the crystal's structure and ground state.", "The search of magnetic orders also led to another form, with space group Pmmm and 11.62 Å³ per atom, which is 3 meV per atom lower."]}, "run_times": {"this_property": ["r²SCAN single point with electric field gradients (5 atoms, 6,750 k-points, spin-polarised): 98 s on 4 vCPUs (Intel Xeon).", "r²SCAN single point with electric field gradients on a coarser k-mesh as a check (5 atoms, 3,168 k-points, spin-polarised): 65 s on 4 vCPUs (Intel Xeon).", "r²SCAN single point (5 atoms, 1,458 k-points, spin-polarised): 56 s on 4 vCPUs (AMD EPYC).", "Together these used 15 vCPU-minutes."]}}